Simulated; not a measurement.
{"material": "amorphous Zr₉₅Sr₅ oxide", "nominal_atomic_percent": {"O": 66.1, "Sr": 1.69, "Zr": 32.2}, "how_its_cells_were_made": "The learned potential PET-MAD-S 1.6 cooled 6 melts of about 100 atoms (starting temperature 3700 to 4000 K) at 81 to 260 K/ps, with its pressure corrected to DFT's, to 45% of their starting temperature, and then to 300 K in a few ps. VASP, in r²SCAN+rVV10 without spin, then relaxed each glass's atoms and volume at 0 K. Springs kept the hot anions from pairing. So fast a quench leaves more disorder than a real glass has, and the composition may really crystallise or unmix.", "cell": "Number 5 of 6. One cell's values scatter about the glass's.", "atoms_in_the_cell": {"O": 66, "Sr": 2, "Zr": 32}, "structure": {"method": "A learned potential's quench, last relaxed in r²SCAN+rVV10 by our DFT code.", "cubic_cell_side_angstrom": 10.716, "positions_angstrom": {"O": [[4.0, 6.18, 2.71], [0.63, 7.55, 0.73], [1.26, 0.85, 6.94], [6.59, 7.7, 5.28], [2.36, 6.32, 5.53], [7.29, 9.91, 9.71], [3.75, 1.28, 1.75], [9.46, 0.43, 7.23], [7.16, 7.55, 7.92], [8.61, 7.74, 0.78], [1.06, 8.4, 3.07], [6.6, 10.21, 6.76], [5.87, 9.92, 3.91], [5.73, 3.73, 6.6], [10.63, 5.71, 6.12], [1.8, 6.64, 8.08], [8.27, 9.92, 2.38], [6.37, 2.92, 10.5], [9.3, 7.71, 3.29], [1.09, 2.5, 1.14], [10.58, 0.32, 2.24], [1.48, 5.77, 3.17], [9.45, 4.86, 1.1], [2.06, 3.11, 3.57], [7.74, 5.14, 5.73], [4.71, 3.46, 3.34], [6.98, 4.86, 3.04], [3.87, 8.68, 2.18], [3.9, 8.63, 5.15], [1.53, 4.94, 0.6], [6.58, 5.62, 0.61], [9.88, 6.47, 9.19], [5.62, 8.0, 10.42], [1.25, 1.53, 9.4], [3.51, 0.78, 4.23], [8.74, 0.14, 4.77], [1.8, 9.32, 8.32], [4.17, 4.39, 0.33], [3.04, 7.04, 10.62], [5.03, 5.7, 5.01], [1.89, 10.55, 0.87], [10.03, 9.85, 10.57], [6.08, 5.06, 8.69], [0.79, 4.05, 8.8], [8.71, 1.53, 1.02], [6.84, 2.28, 2.59], [5.96, 1.52, 5.08], [3.08, 3.83, 5.91], [0.94, 0.74, 4.45], [3.79, 1.33, 6.86], [6.72, 7.72, 2.64], [9.28, 1.89, 9.49], [9.75, 5.36, 3.65], [4.59, 7.16, 7.97], [8.11, 2.64, 4.83], [4.12, 9.6, 7.36], [0.6, 3.21, 6.17], [1.17, 8.69, 5.78], [4.35, 10.19, 9.62], [6.69, 1.71, 8.28], [5.91, 0.02, 1.19], [3.36, 4.48, 8.6], [3.77, 2.03, 9.49], [10.11, 2.84, 3.37], [9.46, 8.54, 5.63], [8.9, 3.09, 7.18]], "Sr": [[8.4, 4.66, 9.54], [9.28, 8.64, 8.5]], "Zr": [[6.26, 6.11, 6.74], [3.85, 10.15, 0.78], [2.37, 3.37, 10.13], [6.31, 3.72, 4.67], [2.38, 7.24, 1.86], [7.0, 8.9, 0.95], [5.18, 3.2, 8.46], [5.79, 4.0, 1.48], [5.03, 7.6, 3.86], [2.75, 8.07, 6.96], [0.92, 6.31, 9.88], [10.21, 8.95, 1.72], [2.83, 0.31, 8.43], [10.58, 2.18, 7.9], [8.28, 6.13, 2.19], [5.32, 1.06, 3.03], [7.88, 8.93, 4.3], [4.77, 6.16, 9.97], [7.39, 1.22, 10.2], [0.31, 4.27, 2.23], [1.81, 1.18, 2.61], [8.77, 1.4, 3.05], [3.2, 4.85, 4.1], [5.8, 8.95, 8.47], [10.65, 10.3, 5.74], [4.83, 10.49, 5.69], [1.73, 4.93, 7.0], [0.23, 7.15, 4.64], [7.67, 1.35, 6.48], [10.59, 0.96, 0.19], [9.51, 4.14, 5.34], [2.33, 1.98, 5.52]]}}, "density": {"method": "The volume that VASP's r²SCAN+rVV10 gave after the learned potential's quench.", "known_error": "It was 4% from the measured density (root mean square) in 45 oxide glasses and dense films.", "g_per_cm3": 5.6}, "thermal_conductivity": {"method": "Calculated by the harmonic theory of Allen and Feldman, in r²SCAN+rVV10 without spin, by our plane-wave PAW DFT code. That relaxed the cell's atoms again at its volume, to 0.003 eV/Å, and found its force constants by perturbation theory, at 500 eV and Γ. They were interpolated to 4×4×4 wavevectors, with the long-ranged forces of the Born charges. A mode's diffusivity sums its couplings to the others by the heat flux, and we gave that sum's delta function a Gaussian's standard deviation of 1.2 meV, which is four spacings of the lower half of the modes. The modes have Bose–Einstein statistics, and the structure is frozen at every temperature. Anharmonicity, the long free paths of sound waves, any electrons' heat and a film's interfaces are left out.", "known_error": "It usually reads low, and it failed its check on films. For about 55 bulk oxide glasses at room temperature, it gave a median 0.8 of the measured value, and 0.65 to 1.1 for eight in ten. About a quarter of those were measured as diffusivities, which we multiplied by our own heat capacities. For 19 oxide and nitride films the median was 0.8 too, but that range was 0.5 to 1.6, and it predicted the changes between one laboratory's films no better than assuming none. In–Zn and In–Ga–Zn oxides read 0.45 to 0.75, and no oxide of Hf or Zr could be checked. Other temperatures are nearly unchecked, and the cold values can be much lower still, as Si₃N₄'s was at 100 K.", "at_300_k_w_per_m_k": 1.07, "along_x_y_and_z_at_300_k_w_per_m_k": [1.03, 1.07, 1.1], "by_temperature_w_per_m_k": {"100 K": 0.502, "150 K": 0.725, "200 K": 0.883, "250 K": 0.992, "300 K": 1.07, "400 K": 1.16, "500 K": 1.21, "600 K": 1.24}}, "dielectric_response": {"method": "Perturbation theory in r²SCAN+rVV10 by our DFT code, on a shifted 2×2×2 mesh, with the ions' part from the harmonic modes at Γ. One soft mode can dominate that part in a cell.", "known_error": "These weren't themselves checked against measurements. In 356 oxide cells both constants were a median 2% above those of a method in VASP, whose static constant erred by about 25% against measured oxides. That one was 1.6 to 1.8 times too high for five of nine films with much La or Zr, and only 0.4 to 0.6 of the four highest measured constants, those of Nb₂O₅, SrTa₂O₆, LaLuO₃ and a bismuth borate.", "electronic_dielectric_constant": 4.72, "static_dielectric_constant": 24.0, "mean_born_charges_e": {"O": -2.56, "Sr": 2.76, "Zr": 5.11}}, "notes_on_the_results": {"remarks": ["2 of the 6 melts showed Bragg peaks at first, and ended amorphous only when cooled again, faster."]}, "run_times": ["r²SCAN+rVV10 relaxation, perturbation theory with a field and Allen–Feldman sums in our DFT code (100 atoms): 491 s on 16 vCPUs (AMD EPYC)."]}